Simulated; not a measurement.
{"formula": "MgIn2Sn3", "space_group": "Cmmm", "property": "Mössbauer parameters", "of": {"nucleus": "119Sn"}, "method": {"name": "r²SCAN", "program": "dft", "known_error": "In our tests its isomer shifts missed 27 measured ones by 0.12 mm/s on average, and its splittings were typically a quarter off, and too large for tin(II)."}, "notes": ["The parameters are for atoms at rest. Velocities are for the γ ray of 23.87 keV. The splitting has the sign of eQVzz, for the excited level's tabulated quadrupole moment Q of −132 mb (Stone, IAEA, INDC(NDS)-0833, 2021). A site's number counts its element's sites in the structure's order.", "The isomer shift is against CaSnO₃ or SnO₂, from the density at the nucleus by a straight line that is fitted to the measured shifts of 27 sites. How well it ranks similar crystals hasn't been tested.", "Spin–orbit coupling is left out, which can move the gradients at and beside In and Sn. In our tests it moved some heavy elements' by next to nothing, and Bi's in Bi₂Se₃ by over half.", "The remaining notes are on the crystal's structure and ground state.", "r²SCAN puts grey tin, the reference for Sn, about 0.1 eV per atom too far below white tin, the metal (against the real difference in Mehl et al., arXiv:2010.07168). So a metal's formation energy can be about 0.1 eV too high for each Sn atom, as our fit to measured intermetallics also finds, with a wide scatter. That changes its energy above the hull only where elemental Sn is a competing phase."], "caution": "The crystal's structure or ground state is in some doubt; see the notes after the results.", "values": {"sites": {"Sn1": {"isomer_shift_mm_per_s": 2.46, "quadrupole_splitting_mm_per_s": -0.99, "Vzz_1e21_V_per_m2": 11.8, "asymmetry": 0.27, "Vzz_axis": "along b"}, "Sn2": {"isomer_shift_mm_per_s": 2.57, "quadrupole_splitting_mm_per_s": 0.27, "Vzz_1e21_V_per_m2": -3.22, "asymmetry": 0.11, "Vzz_axis": "along c"}}, "mean_isomer_shift_mm_per_s": 2.53}, "structure": {"cell": {"a": 4.271, "b": 17.29, "c": 4.317}, "sites": [["Mg", "2a", 0, 0, 0], ["In", "4i", 0, 0.3207, 0], ["Sn", "2c", 0.5, 0, 0.5], ["Sn", "4j", 0, 0.1374, 0.5]], "relaxed_in": "r²SCAN", "starting_structure": "a calculated one from the Alexandria database"}, "ground_state": {"method": "r²SCAN", "program": "dft", "energy_above_hull_meV_per_atom": 122, "magnetic_order": "none"}, "notes_on_the_results": {"notes": ["At Sn2, a coarser mesh of k-points changes the quadrupole splitting by 0.02 mm/s.", "By Löwdin's projections, Sn1's valence shell holds 1.67 s and 2.95 p electrons, of which the p orbital along the axis of Vzz holds 0.77 electrons, and the two across it 1.09 each on average; Sn2's valence shell holds 1.54 s and 2.63 p electrons, of which the p orbital along the axis of Vzz holds 0.93 electrons, and the two across it 0.85 each on average. These counts move charge from anions to cations, so they compare only between sites with like neighbours, and to about 0.03 electron. In our tests such counts followed large changes of a gradient, but not always those of about 10%. In a few test crystals an s electron was worth about +3.6 mm/s of shift, and a p electron −0.4.", "The remaining notes are on the crystal's structure and ground state.", "The crystal's relaxation moved far from the starting structure."]}, "run_times": {"this_property": ["r²SCAN single point with electric field gradients (6 atoms, 2,560 k-points): 16 s on 16 vCPUs (AMD EPYC).", "r²SCAN single point with electric field gradients (6 atoms, 1,200 k-points): 27 s on 4 vCPUs (AMD EPYC).", "r²SCAN single point (6 atoms, 576 k-points): 25 s on 4 vCPUs (AMD EPYC).", "Together these used 7.7 vCPU-minutes."]}}